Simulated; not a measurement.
{"formula": "Na2Ti2Sb2O", "space_group": "I4/mmm", "property": "the elastic constants, and the bulk, shear and Young's moduli, in a hybrid", "method": {"name": "small strains in a hybrid, starting from the crystal as relaxed in PBE0", "program": "dft", "run_in": "PBE0", "by_quantity": ["bulk modulus: PBE0, Hill's mean"], "in_general": "The crystal is strained slightly along each independent direction, in the hybrid that relaxed it and its own magnetic order. Each cell's atoms are relaxed on a coarse k-mesh, and r²SCAN's change of stress on a fine one corrects for that, except in a magnetic or correlated insulator, or where a strain nearly closes r²SCAN's gap. The moduli are Hill's means at 0 K. The DFT code relaxes the crystal and each strained cell's atoms, and gives the stresses. Our own scripts combine them and fit the constants.", "caveats": ["The DFT code strained the relaxed crystal in PBE0. Its largest moment is 0.76 μB. Its stresses are corrected for a coarse k-mesh by runs of r²SCAN.", "Those differ slightly, which adds to the error of any difference between the runs, and can by itself fail a check."]}, "caution": "Some of these results are doubtful; see the notes after them.", "values": {"bulk_modulus_in_GPa": 53, "shear_modulus_in_GPa": 36, "Young's_modulus_in_GPa": 87}, "structure": {"cell": {"a": 4.204, "c": 16.437}, "sites": [["Na", "4e", 0, 0, 0.1811], ["Ti", "4c", 0, 0.5, 0], ["Sb", "4e", 0, 0, 0.3797], ["O", "2a", 0, 0, 0]], "relaxed_in": "PBE0", "starting_structure": "a measured one from the Crystallography Open Database"}, "notes_on_the_results": {"notes": ["The DFT code strained the relaxed crystal in PBE0. Its largest moment is 0.76 μB. Its stresses are corrected for a coarse k-mesh by runs of r²SCAN. r²SCAN has next to no gap there, so a second coarse mesh checks that correction. With unscreened exchange a metal's shear constants may be further off.", "Elastic constants in GPa (atoms relaxed under strains of about 2%, x along a and y in the plane of a and b): C₁₁ = 125, C₁₂ = 52.1, C₁₃ = 24.4, C₃₃ = 65.0, C₄₄ = 24.8, C₆₆ = 74.6.", "A polycrystal, by Hill's mean: bulk modulus 53.3 GPa, shear modulus 35.6 GPa, Young's modulus 87.4 GPa, Poisson's ratio 0.23.", "With 147 k-points on the coarse mesh in place of 72, the bulk and shear moduli are 54.2 and 36.1 GPa, and single strains' stiffnesses move by up to 6%.", "Held at PBE0's lattice and not its own, and with its atoms relaxed, r²SCAN gives a bulk modulus of 51.3 GPa and a shear modulus of 34.0 GPa."], "on_the_method": {"caveats": ["r²SCAN has next to no gap there, so a second coarse mesh checks that correction. With unscreened exchange a metal's shear constants may be further off.", "With 147 k-points on the coarse mesh in place of 72, the bulk and shear moduli are 54.2 and 36.1 GPa, and single strains' stiffnesses move by up to 6%."]}}, "run_times": {"this_calculation": ["r²SCAN relaxation in a fixed cell for the elastic constants, 10 runs (7 atoms, 16×16×16 k-mesh, spin-polarised): from 2.3 min to 26 min (both of those: 4 steps) on 16 vCPUs, summing to 1.7 h.", "PBE0 relaxation in a fixed cell for the elastic constants, 5 runs (7 atoms, 72 k-points, spin-polarised): from 86 s (3 steps) to 6.9 min (4 steps) on 16 vCPUs (AMD EPYC), summing to 17 min.", "r²SCAN single point for the elastic constants, 18 runs (7 atoms, spin-polarised): from 6 s (72 k-points) to 22 s (147 k-points) on 4 vCPUs (AMD EPYC), summing to 3.7 min.", "r²SCAN single point for the elastic constants, 10 runs (7 atoms, 16×16×16 k-mesh, spin-polarised): 45 s to 8.4 min each on 16 vCPUs, summing to 32 min.", "PBE0 single point for the elastic constants, 4 runs (7 atoms, 147 k-points, spin-polarised): 1.9 to 8.5 min each on 16 vCPUs, summing to 19 min.", "Together these used 46 vCPU-hours."]}}